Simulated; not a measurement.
{"what": "The passage of one Au atom through monolayer h-BN with a four-atom hole (one N and its three neighbours).", "series": ["Metals through monolayer h-BN with a four-atom hole (one N and its three neighbours) (the metal changes)", "Au through openings in monolayer h-BN (the opening changes)"], "method": "Plane-wave PAW DFT in our DFT code, with a smooth cutoff about 510 eV, Gaussian smearing of 0.01 eV, a dipole correction and a search for lower electronic states at each minimum and top. Structures, and every value that names no other method, are from r²SCAN+rVV10 on Γ alone, at its own lattice constant. The values of HSE06+rVV10, rev-vdW-DF2, RPBE are single points at those structures, and not their own minima or saddles. HSE06's rVV10 has our DFT code's own fitted damping. RPBE has no dispersion. The periodic cell is neutral, with one guest, and the sheet free-standing, with no substrate, metal film or field. Energies are static, with no zero-point or thermal terms, and with collinear spin and no spin–orbit coupling.", "search": "The learned potential PET-MAD-S 1.6 proposed the structures: it dropped the atom on up to ten spots of each face (or of one, where they're alike) and put it at 16 random places in the sheet, all within 3.1 Å of the defect's middle, and relaxed 1 way through, of which 1 had its minima relaxed in DFT. The minima and tops given here were then relaxed in r²SCAN+rVV10, with every atom free and the cell fixed, the tops by a climbing elastic band. The atom was also dropped into the widest channel, and straight over the potential's best landing, in r²SCAN+rVV10 itself. The path is the lowest over all those hops, which may be joined through copies by symmetry. Hops that looked far lower than the highest weren't climbed. No path was tried on which the atom stays behind in place of one of the sheet's, so a lower route may exist.", "lab_check": "The barriers are unchecked, as we found no measured one for a metal's passage through a known opening. Against related measurements, mostly on supported sheets or bulk crystals, r²SCAN+rVV10 missed two of our marks. Taking a top under the free atom's energy plus 0.3 eV as passable, it gave 4 of 5 reported outcomes (3 of them inferred with DFT's help), but not the only one that was blocked, Au at bilayer silica. For K on graphene it gave a binding 46% (0.46 eV) stronger, and a height just over 7% lower, than those on graphite, against marks of 25% and 7%. It met our marks on 6 bond lengths in graphene's holes (1.2% off on average; 4 are EXAFS fits of N-doped carbon powders) and on adatoms' sites and magnetism (5 of 6 right, but not Co's site).", "known_errors": "The search can miss a lower path or minimum. A second one, with other random starts and twice the effort, moved 5 of 58 random cases' barriers by over 0.1 eV: one down by 0.4 eV (53%), and four up by 8 to 14%. Another learned potential led DFT to a barrier over 0.1 eV lower in 2 of 27 (by 4 to 5%), and to such a deeper minimum in 1 of 28 (by 7% of its binding). Cells about twice as large moved 10 barriers by 0.05 eV on average (1.5% of their mean, but 45% of the smallest), and their binding energies by up to 7%, though the cases that depend most on the k-mesh weren't among them. In 4 cases VASP, on the same structures, differed by up to 0.02 eV in the barrier (at most 8%) and up to 0.13 eV in the binding energy (29% of that one).", "definitions": "A minimum counts if the guest has pulled none of the sheet's atoms from its place and lies within 3.9 Å of the defect's axis, or else only where no other was found. A landing is the lowest such one that an atom dropped from that side relaxed into, which can lie within the sheet, or at which the proposed paths stopped at over 0.5 Å from the middle on that side, if the way from there has the same top. A barrier is the path's top over that landing, so it leaves out the energy to get away again afterwards. The binding energy is the free atom's and the empty sheet's, less that of the deepest minimum that counts, which needn't lie on the path. A height is over the sheet's middle plane, as that lies about the atom. The solid metal is fcc Au.", "empty_sheet": {"cell": "B33N35", "unstrained_lattice_constant_A": 2.499, "faces_are_alike": true, "widest_straight_channel_radius_to_the_nuclei_A": 2.3, "buckling_A": 0.0, "cell_moment_muB": {"r²SCAN+rVV10": 0.0, "HSE06+rVV10": 0.0, "rev-vdW-DF2": 0.0, "RPBE": 0.0}, "highest_filled_and_lowest_empty_level_from_the_upper_vacuum_eV": {"r²SCAN+rVV10": [-5.93, -3.62], "HSE06+rVV10": [-6.51, -3.04]}, "about": "This is the lowest form that was found from starts near the plain cut. One whose atoms have hopped to other sites could be lower.", "largest_move_as_the_opening_relaxed_A": 0.48}, "free_atom_moment_muB": {"r²SCAN+rVV10": 1.0, "HSE06+rVV10": 1.0, "rev-vdW-DF2": 1.0, "RPBE": 1.0}, "outcome": "From above the atom relaxes as far as it does from below, so no barrier was found on the way in. What holds it back is the depth of its minimum. Another drop stopped further out, at a height of 2.2 Å and 4.5 eV higher in r²SCAN+rVV10, and the hop in from there wasn't climbed. In r²SCAN+rVV10 the opening holds the atom 4.7 eV more tightly than the perfect sheet does, so getting away costs more than passing.", "energies": {"barrier_from_above_eV": {"r²SCAN+rVV10": 0.0}, "binding_energy_eV": {"r²SCAN+rVV10": 5.27, "HSE06+rVV10": 4.86, "rev-vdW-DF2": 3.86, "RPBE": 2.75}, "deepest_minimum_over_the_solid_metal_eV": {"r²SCAN+rVV10": -1.45}, "deepest_minimum_over_an_adatom_on_the_perfect_sheet_eV": {"r²SCAN+rVV10": -4.73, "HSE06+rVV10": -4.53, "rev-vdW-DF2": -3.49, "RPBE": -2.94}}, "agreement": {"binding_energy": "The 4 functionals span 2.52 eV (48% of r²SCAN+rVV10's value), and agree on the sign."}, "landing_from_above": {"height_A": -0.05, "nearest_neighbours_A": {"N": [1.94, 2.03, 2.25]}, "guest_hirshfeld_moment_muB": 0.01, "guest_bader_charge_e": 0.88, "largest_move_of_a_sheet_atom_A": 0.79, "cell_moment_muB": {"r²SCAN+rVV10": 1.0, "HSE06+rVV10": 1.0, "rev-vdW-DF2": 1.0, "RPBE": 1.0}, "highest_filled_and_lowest_empty_level_from_the_upper_vacuum_eV": {"r²SCAN+rVV10": [-6.01, -5.16], "HSE06+rVV10": [-6.6, -4.89]}}, "structures": {"about": "Cartesian positions in Å, from r²SCAN+rVV10, of the guest and of 24 of the sheet's atoms about its way.", "cell": [[14.996, 0.0, 0.0], [-7.498, 12.987, 0.0], [0.0, 0.0, 14.0]], "empty": ["B -2.51 2.80 0.00", "N -1.40 1.83 0.00", "B 1.17 -3.57 0.00", "N 2.45 -4.28 0.00", "N 0.89 -2.13 0.00", "N 2.29 0.29 0.00", "B 0.00 2.41 0.00", "N 1.40 1.83 0.00", "N 0.00 4.07 0.00", "B 2.09 -1.20 0.00", "N 3.52 -2.03 0.00", "B 3.68 0.77 0.00", "B 2.51 2.80 0.00", "N 3.78 2.18 0.00", "B -3.66 -3.52 0.00", "N -2.45 -4.28 0.00", "N -3.52 -2.03 0.00", "B -3.68 0.77 0.00", "N -2.29 0.29 0.00", "N -3.78 2.18 0.00", "B -1.17 -3.57 0.00", "N 0.00 -4.37 0.00", "B -2.09 -1.20 0.00", "N -0.89 -2.12 0.00"], "landing_from_above": ["Au -0.29 -0.77 0.03", "B -2.49 2.87 -0.25", "N -1.23 2.28 -0.49", "B 1.21 -3.53 0.02", "N 2.47 -4.28 -0.06", "N 1.26 -2.09 -0.03", "N 2.58 0.02 -0.40", "B 0.02 2.83 -0.15", "N 1.27 2.21 0.15", "N 0.01 4.31 -0.08", "B 2.49 -1.40 -0.16", "N 3.75 -2.14 -0.17", "B 3.78 0.76 -0.17", "B 2.53 2.87 0.05", "N 3.79 2.18 -0.02", "B -3.80 -3.64 0.27", "N -2.53 -4.35 0.29", "N -3.85 -2.21 0.30", "B -3.64 0.68 0.02", "N -2.44 -0.10 0.18", "N -3.71 2.14 -0.11", "B -1.27 -3.63 0.30", "N -0.01 -4.30 0.12", "B -2.63 -1.48 0.36", "N -1.43 -2.24 0.56"]}, "run_times": ["relaxation with r²SCAN+rVV10 in our DFT code (2 atoms): 4 s on 8 vCPUs (AMD EPYC).", "starting structures, relaxed by the learned potential PET-MAD-S 1.6 (68 atoms): 63 s on 4 vCPUs (AMD EPYC).", "r²SCAN+rVV10 relaxations in our DFT code, with searches for lower electronic states, 24 runs (68 to 69 atoms): 26 to 618 s each on 16 vCPUs (AMD EPYC, Intel Xeon).", "a search for resting places and paths, by the learned potential PET-MAD-S 1.6 (69 atoms): 216 s on 8 vCPUs (AMD EPYC).", "single points in our DFT code, with searches for lower electronic states, by r²SCAN+rVV10, rev-vdW-DF2, RPBE, 3 runs (1 to 69 atoms): 49 to 308 s each on 16 vCPUs (AMD EPYC, Intel Xeon).", "HSE06+rVV10 single point in our DFT code, started from r²SCAN+rVV10's, with searches for lower electronic states, 3 runs (1 to 69 atoms): 16 to 35 s each on one H200.", "r²SCAN+rVV10 relaxation of the solid metal in our DFT code (1 atoms): 14 s on 8 vCPUs (AMD EPYC)."]}